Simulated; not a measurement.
{"formula": "Y2Cu7Al", "space_group": "P-4m2", "property": "electric field gradients and quadrupole couplings", "method": {"name": "r²SCAN", "program": "dft", "known_error": "In our tests on 74 crystals, 83 quadrupole couplings of various elements lay typically 10% from the measured ones, and within 25% four times in five, though small ones can be far off."}, "caution": "Some of these results are doubtful; see the notes after them.", "structure": {"cell": {"a": 3.826, "c": 10.879}, "sites": [["Y", "2g", 0, 0.5, 0.2434], ["Cu", "1a", 0, 0, 0], ["Cu", "1b", 0.5, 0.5, 0], ["Cu", "1c", 0.5, 0.5, 0.5], ["Cu", "2g", 0, 0.5, 0.6447], ["Cu", "2g", 0, 0.5, 0.8655], ["Al", "1d", 0, 0, 0.5]], "relaxed_in": "r²SCAN", "starting_structure": "a calculated one from the Alexandria database"}, "values": {"sites": null}, "ground_state": {"method": "r²SCAN", "program": "dft", "energy_above_hull_meV_per_atom": 82, "magnetic_order": "none"}, "notes_on_the_results": {"notes": ["The gradients are for atoms at rest. Vzz is the tensor's principal value of largest size, in 10²¹ V/m², and η its asymmetry. C_Q is the size of eQVzz/h, for ⁶³Cu, which has spin 3/2 and Q = −220 mb (Stone, IAEA, INDC(NDS)-0833, 2021). A site's number counts its element's sites in the structure's order. None is given as a value, since a gradient at Cu didn't settle.", "At Cu1, Vzz = +0.024 along c and η = 0, so ⁶³Cu has C_Q = 0.128 MHz and its NQR line at 0.064 MHz. A coarser mesh of k-points changes it by 129%.", "The gradient at Cu2 didn't settle, since its Vzz of about +0.07 changes by 0.05 on a coarser mesh of k-points.", "At Cu3, Vzz = −2.81 along c and η = 0, so ⁶³Cu has C_Q = 15.0 MHz and its NQR line at 7.48 MHz.", "At Cu4, Vzz = −3.37 along c (towards a neighbouring Cu) and η = 0.40, so ⁶³Cu has C_Q = 17.9 MHz and its NQR line at 9.20 MHz.", "At Cu5, Vzz = −3.65 along c (towards a neighbouring Cu) and η = 0.00, so ⁶³Cu has C_Q = 19.4 MHz and its NQR line at 9.71 MHz.", "By Löwdin's projections, Cu3's d orbitals hold 9.74 electrons, and dxy + dx²−y² − (dxz + dyz)/2 − dz² is −0.02, with z along the axis of Vzz; Cu4's d orbitals hold 9.72 electrons, and dxy + dx²−y² − (dxz + dyz)/2 − dz² is −0.01, with z along the axis of Vzz; Cu5's d orbitals hold 9.74 electrons, and dxy + dx²−y² − (dxz + dyz)/2 − dz² is −0.01, with z along the axis of Vzz. These counts move charge from anions to cations, so they compare only between sites with like neighbours, and to about 0.03 electron. A positive imbalance makes Vzz more positive, but uneven p orbitals, which aren't counted, often outweigh it.", "Vzz at other sites: Y +4.06, Al −1.63.", "At another element's site that isn't called unsure, a coarser mesh of k-points may change the gradient by up to a quarter, or by 0.04 × 10²¹ V/m² where it is small."]}, "run_times": {"this_property": ["r²SCAN single point with electric field gradients (10 atoms, 2,420 k-points): 52 s on 16 vCPUs (Intel Xeon).", "r²SCAN single point with electric field gradients (10 atoms, 1,152 k-points): 2.7 min on 4 vCPUs (Intel Xeon).", "r²SCAN single point (10 atoms, 588 k-points): 79 s on 4 vCPUs (Intel Xeon).", "Together these used 30 vCPU-minutes."]}}